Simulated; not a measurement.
{"formula": "LiYF4", "space_group": "I4_1/a", "property": "relaxed structure and ground state", "method": {"name": "r²SCAN", "program": "VASP 6.6.1", "in_general": "The crystal is relaxed with density functional theory in VASP, a plane-wave PAW code, using r²SCAN, a meta-GGA functional, with spin. DFT starts from a learned potential's guess (PET-MAD or PET-OMat) where that lies near the starting structure, and from the starting structure too where the guess goes far. A few collinear magnetic orders are tried wherever a moment survives, and the relaxation keeps the starting symmetry unless such an order lowers it. All this is at 0 K, for perfectly ordered crystals, without zero-point energy, spin–orbit coupling, a Hubbard U or long-range dispersion forces. VASP gives the energies, forces and stresses, and our own optimiser moves the atoms and the cell, with the stress corrected for the finite cutoff."}, "structure": {"origin_choice": 2, "cell": {"a": 5.158, "c": 10.735}, "sites": [["Li", "4a", 0, 0.25, 0.125], ["Y", "4b", 0, 0.25, 0.625], ["F", "16f", 0.1638, 0.0303, 0.794]], "relaxed_in": "r²SCAN", "starting_structure": "a measured one from the Crystallography Open Database", "before_relaxation": {"space_group": "I4_1/a", "origin_choice": 2, "cell": {"a": 5.164, "c": 10.741}, "sites": [["Li", "4a", 0, 0.25, 0.125], ["Y", "4b", 0, 0.25, 0.625], ["F", "16f", 0.1645, 0.0317, 0.7937]]}}, "values": {"volume_Å3_per_atom": 11.9, "density_g_per_cm3": 4.0, "formation_energy_eV_per_atom": -4.066, "cohesive_energy_eV_per_atom": 5.58, "band_gap_eV": 8.89, "least_direct_gap_eV": 8.93, "magnetic_order": "none"}, "measured": ["Measured at an unlisted temperature: a = 5.164 Å and c = 10.741 Å (Garcia and Ryan, Acta Crystallographica C, 1993; COD 2001129). The relaxed volume is 0.3% smaller. In the measured cell, the relaxed fractional coordinates put every atom within 0.01 Å of its measured place."], "notes_on_the_results": {"notes": ["Relaxed LiYF₄: space group I4_1/a, 12 atoms in the primitive cell, 11.90 Å³ per atom, 4.00 g/cm³", "Neighbours: Li has 4 F at 1.89 Å [LiF₄ tetrahedron, angles 102 to 125°]. Y has 8 F (4 at 2.25 and 4 at 2.30 Å) [YF₈ triangular dodecahedron]. F has 1 Li at 1.89 Å and 2 Y at 2.25 and 2.30 Å. The shortest Li–Y distance is 3.65 Å, Li–Li 3.72 Å and Y–Y 3.72 Å.", "Formation energy: −4.066 eV per atom, from bcc Li (space group Im-3m), hcp Y (space group P6_3/mmc, ferromagnetic in r²SCAN, unlike the real metal; the moments lower it by about 40 meV per atom) and F₂ molecules.", "Magnetism: no moments survive from a start with parallel spins.", "Band gap (r²SCAN): 8.89 eV, indirect, from the zone-boundary point k = (0, 0, 1) to Γ. The least direct gap is 8.93 eV, at Γ. Here k is in the reciprocal axes of the conventional cell."]}, "run_times": {"this_calculation": ["VASP, r²SCAN single point, 2 runs (12 atoms): 2.0 min (128 k-points) and 2.2 min (32 k-points, spin-polarised, light settings) on 4 vCPUs.", "The learned potential PET-OMat, finite-difference Hessian to precondition DFT's relaxation (12 atoms): 10 s on 4 vCPUs (AMD EPYC).", "VASP, r²SCAN relaxation (12 atoms, 32 k-points, 2 steps): 88 s on 16 vCPUs (AMD EPYC).", "VASP, r²SCAN single point with band energies (12 atoms, 75 k-points, bands at 86 k-points): 2.0 min on 16 vCPUs (AMD EPYC).", "Together these used 74 vCPU-minutes."]}}